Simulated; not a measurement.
{"material": "amorphous In₃₉Zn₃₂Sn₂₉ oxide", "nominal_atomic_percent": {"In": 15.69, "O": 59.76, "Sn": 11.67, "Zn": 12.88}, "how_its_cells_were_made": "The learned potential PET-MAD-S 1.6 cooled 6 melts of about 102 atoms (starting temperature 3100 to 4000 K) at 69 to 230 K/ps, with its pressure corrected to DFT's, to 45% of their starting temperature, and then to 300 K in a few ps. VASP, in r²SCAN+rVV10 without spin, then relaxed each glass's atoms and volume at 0 K. Springs kept the hot anions from pairing. So fast a quench leaves more disorder than a real glass has, and the composition may really crystallise or unmix.", "cell": "Number 1 of 6. One cell's values scatter about the glass's.", "atoms_in_the_cell": {"In": 16, "O": 61, "Sn": 12, "Zn": 13}, "structure": {"method": "A learned potential's quench, last relaxed in r²SCAN+rVV10 by our DFT code.", "cubic_cell_side_angstrom": 11.177, "positions_angstrom": {"In": [[2.21, 2.92, 1.01], [6.26, 7.05, 3.22], [10.15, 3.06, 1.22], [8.16, 9.74, 1.3], [5.8, 7.52, 10.08], [0.36, 3.13, 9.18], [8.85, 8.34, 9.78], [8.76, 4.33, 4.14], [1.86, 6.25, 5.54], [2.96, 0.26, 3.89], [4.12, 10.52, 7.28], [6.77, 2.05, 1.71], [5.88, 10.11, 4.16], [1.4, 8.27, 8.5], [2.68, 0.51, 9.81], [4.12, 4.83, 2.53]], "O": [[1.52, 1.56, 5.36], [8.35, 2.57, 5.27], [0.54, 2.0, 2.11], [8.3, 0.17, 8.76], [1.44, 10.01, 4.0], [3.56, 5.81, 6.84], [6.03, 6.58, 1.04], [6.31, 6.0, 6.71], [5.74, 0.27, 8.05], [3.35, 7.63, 4.9], [9.28, 10.77, 2.86], [2.68, 0.88, 7.7], [10.46, 2.04, 7.77], [7.98, 5.79, 2.89], [0.68, 3.93, 11.09], [3.57, 6.94, 2.29], [4.37, 10.97, 5.32], [10.74, 10.52, 7.94], [9.52, 2.19, 10.55], [2.1, 3.7, 8.2], [9.91, 10.11, 10.93], [7.0, 9.3, 10.36], [7.1, 4.02, 0.21], [8.6, 2.57, 2.6], [5.68, 8.28, 8.02], [10.45, 4.95, 8.88], [4.01, 8.12, 10.76], [3.1, 8.77, 7.35], [10.85, 7.73, 9.82], [7.51, 3.42, 8.07], [1.97, 4.11, 5.36], [1.67, 9.82, 9.8], [8.74, 8.53, 7.57], [8.79, 7.79, 0.71], [6.06, 2.11, 9.89], [5.01, 3.1, 1.59], [3.55, 4.92, 0.43], [10.74, 4.19, 3.42], [0.94, 7.12, 3.85], [3.97, 9.85, 2.81], [6.79, 8.98, 2.68], [4.69, 2.97, 6.55], [7.64, 6.47, 9.75], [6.04, 8.17, 5.19], [2.96, 2.1, 3.09], [3.35, 2.4, 10.58], [1.98, 6.41, 9.7], [0.63, 7.09, 6.98], [1.98, 8.89, 1.25], [9.28, 4.97, 6.08], [4.45, 10.89, 10.64], [9.68, 5.07, 0.6], [0.76, 1.25, 10.13], [6.57, 0.8, 3.39], [2.06, 4.44, 2.58], [5.06, 5.04, 9.34], [0.85, 6.57, 0.96], [7.28, 0.4, 0.55], [7.53, 10.73, 5.59], [10.06, 0.12, 5.4], [5.36, 5.3, 4.05]], "Sn": [[8.9, 10.45, 7.0], [8.41, 0.9, 4.2], [6.35, 0.02, 9.96], [10.16, 0.46, 9.63], [7.89, 5.92, 0.79], [2.44, 8.38, 3.23], [4.56, 7.52, 6.52], [5.02, 3.66, 10.81], [2.73, 2.67, 6.66], [1.23, 3.01, 3.8], [11.15, 5.83, 10.53], [2.78, 6.84, 0.42]], "Zn": [[5.17, 4.69, 5.85], [10.36, 5.95, 7.2], [3.87, 9.67, 0.83], [3.21, 5.24, 8.69], [0.47, 9.21, 0.06], [9.1, 3.21, 6.96], [0.45, 5.74, 2.63], [0.32, 0.73, 6.68], [7.26, 7.7, 6.77], [6.86, 5.22, 8.38], [7.93, 2.99, 9.92], [10.86, 10.39, 3.74], [6.0, 2.19, 7.78]]}}, "density": {"method": "The volume that VASP's r²SCAN+rVV10 gave after the learned potential's quench.", "known_error": "It was 4% from the measured density (root mean square) in 45 oxide glasses and dense films.", "g_per_cm3": 6.05}, "thermal_conductivity": {"method": "Calculated by the harmonic theory of Allen and Feldman, in r²SCAN+rVV10 without spin, by our plane-wave PAW DFT code. That relaxed the cell's atoms again at its volume, to 0.003 eV/Å, and found its force constants by perturbation theory, at 500 eV and Γ. They were interpolated to 4×4×4 wavevectors, with the long-ranged forces of the Born charges. A mode's diffusivity sums its couplings to the others by the heat flux, and we gave that sum's delta function a Gaussian's standard deviation of 0.94 meV, which is four spacings of the lower half of the modes. The modes have Bose–Einstein statistics, and the structure is frozen at every temperature. Anharmonicity, the long free paths of sound waves, any electrons' heat and a film's interfaces are left out.", "known_error": "It usually reads low, and it failed its check on films. For about 55 bulk oxide glasses at room temperature, it gave a median 0.8 of the measured value, and 0.65 to 1.1 for eight in ten. About a quarter of those were measured as diffusivities, which we multiplied by our own heat capacities. For 19 oxide and nitride films the median was 0.8 too, but that range was 0.5 to 1.6, and it predicted the changes between one laboratory's films no better than assuming none. In–Zn and In–Ga–Zn oxides read 0.45 to 0.75, and no oxide of Hf or Zr could be checked. Other temperatures are nearly unchecked, and the cold values can be much lower still, as Si₃N₄'s was at 100 K.", "at_300_k_w_per_m_k": 0.681, "along_x_y_and_z_at_300_k_w_per_m_k": [0.661, 0.678, 0.705], "by_temperature_w_per_m_k": {"100 K": 0.394, "150 K": 0.508, "200 K": 0.587, "250 K": 0.643, "300 K": 0.681, "400 K": 0.729, "500 K": 0.754, "600 K": 0.77}}, "dielectric_response": {"method": "Perturbation theory in r²SCAN+rVV10 by our DFT code, on a shifted 2×2×2 mesh, with the ions' part from the harmonic modes at Γ. One soft mode can dominate that part in a cell.", "known_error": "These weren't themselves checked against measurements. In 356 oxide cells both constants were a median 2% above those of a method in VASP, whose static constant erred by about 25% against measured oxides. That one was 1.6 to 1.8 times too high for five of nine films with much La or Zr, and only 0.4 to 0.6 of the four highest measured constants, those of Nb₂O₅, SrTa₂O₆, LaLuO₃ and a bismuth borate.", "electronic_dielectric_constant": 4.17, "static_dielectric_constant": 12.8, "mean_born_charges_e": {"In": 3.23, "O": -2.05, "Sn": 3.88, "Zn": 2.07}}, "notes_on_the_results": {"remarks": ["1 of the 6 melts showed Bragg peaks at first, and ended amorphous only when cooled again, faster."]}, "run_times": ["r²SCAN+rVV10 relaxation, perturbation theory with a field and Allen–Feldman sums in our DFT code (102 atoms): 678 s on 16 vCPUs (AMD EPYC)."]}